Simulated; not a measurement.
{"material": "Co in Cu", "family": "solutes and stacking faults in copper", "design": {"metal": "Cu", "solute": "Co"}, "subject": "A solute's effect on the intrinsic stacking fault of an fcc metal", "method": "The DFT code: r²SCAN with PAW at 420 eV and Gaussian smearing of 0.2 eV, extrapolated to none. Periodic stacks of six close-packed layers of four atoms, with and without an intrinsic fault, have their atoms relaxed in a fixed cell, on a mesh of 15×15×5 k-points, or 17×17×6 in Cu. A solute's volume comes from the stress in a cube of 108 atoms, which the learned potential PET-OMat relaxes first. It has 6×6×6 k-points, or 3×3×3 where a solute off centre leaves too little symmetry, which moved three solutes' volumes by 0.3 to 0.8 Å³. Solutes from Ti to Co, Nb to Ru and Ta to Os are given a starting spin. If PET-OMat finds that a rattle lowers any stack with the solute, all four start from its rattled minima. Those stacks, and the ones with spin in Ag or Au, have 11×11×4 k-points, or 13×13×5 in Cu. Those with Fe or Co have 9×9×3, which moved their unrelaxed slopes by under 0.2 mJ/m². They are also relaxed from four random fillings of that atom's d shell, and the lowest state counts.", "check_against_measurements": {"summary": "Six pure metals' faults were compared with the medians of electron microscopy's values (among them Cockayne 1971, Stobbs 1971, Jenkins 1972, Carter 1977, Mills 1989 and Balk 2001), and the ratio between two of them was about 30% off. Five solutes' slopes were 1.6 mJ/m² off for each at.%, against 2.7 for predicting no change: Sn in Ag (Ruff 1967), and in Cu, where ours were all steeper, Al (Carter 1977 and others), Mn (Phil. Mag. A 56, 161, 1987), Zn (Howie 1961) and Ge (J. Phys. Soc. Japan 18 Suppl. II, 118, 1963), the last two being single alloys of 8 to 10 at.% that we set against other studies' pure Cu. A sixth, Mg in Al (Kritzinger 1967), whose measured change is within its own error, was missed by 36. Those slopes took the pure metal as the zero. After tests in thicker stacks the third layer replaced it, and the same five are then 0.95 mJ/m² off, which is no fresh test. Differences between solutes were tested only within Cu, while nothing checks a solute in Au or the added volume.", "properties": {"slope of the stacking-fault energy": {"bar": "missed, with an error of 1.6 mJ/m² on five solutes in Cu and Ag, which is just at the bar and beats the 2.7 of predicting no change, though counting an imprecise measurement in Al would make both about 15, and the slope's zero has since been changed", "least_change_taken_as_resolved": "2.4 mJ/m² per at.%"}}}, "limits": "All is at 0 K. The solute takes the place of a metal atom and lies at random, so it doesn't gather at the fault, and whether it would dissolve or precipitate isn't tested. Each solute has six images of itself two bond lengths away in its layer, with their spins parallel. The third layer is the slope's zero, which leaves out whatever the solute does from afar, as by swelling the lattice. For six solutes in Cu, five of them picked since their third layer lay far from the pure metal's value, stacks of twelve layers gave slopes within 1.0 mJ/m² of these with their own farthest layer as the zero, and within 2.6 with the pure metal as the zero. All four slopes that were checked in Cu were 0.4 to 1.2 mJ/m² too negative, so the sign of a slope smaller than that is unsure. Lower states are sought only in the stacks with Fe or Co, from four other starts, which may miss one. Any other cell with spin starts from one state.", "values": [{"property": "volume that one dissolved atom adds", "value": 0.419, "unit": "Å³"}, {"property": "stacking-fault energy of the pure metal", "value": 51.074, "unit": "mJ/m²"}, {"property": "slope of the stacking-fault energy", "value": 5.64, "unit": "mJ/m² per at.%"}], "report": "Cu is fcc here, with a = 3.577 Å and a bulk modulus of 163 GPa.\nIn the grain, Co (in place of one Cu, 12 neighbours at 2.53 Å and the next at 3.57, +1.9 µB) changes the volume by +0.42 Å³, or +4% of one Cu atom's. The learned potential PET-OMat relaxed that cell, and r²SCAN relaxed it further.\nAt 0 K, the intrinsic stacking fault of pure Cu costs 51.1 mJ/m². With Co as a quarter of the first, second or third layer from the fault, it costs 140.3, 74.6 or 72.2. In so thin a stack the solute's images can shift all three alike, so the third is taken as the zero. A random solution has the first two's differences from it on both sides of the fault, so each at.% changes the fault's energy by +5.64 mJ/m².\nCo started with a spin, and keeps 1.9 µB with no fault, and 1.8, 1.9 and 1.9 µB with one.\nEach stack with Co was also relaxed from four random fillings of its minority d orbitals, with no symmetry imposed on the electrons, and the lowest state counts. The starts' final energies span 0.000 eV with no fault, and 0.123, 0.000 and 0.000 eV with one. In unrelaxed stacks, their coarser k-mesh raised all three of the fault's energies by 13 to 20 mJ/m² over 13×13×4, and moved the slope by under 0.2. No second code has repeated these stacks.", "cells": [{"cell": "clean grain", "dft_version": "0.2.0", "k_mesh": [6, 6, 6], "energy_eV": -716173.368090774, "stress_GPa": [[-0.0239, 0.0, -0.0], [0.0, -0.0239, -0.0], [-0.0, -0.0, -0.0239]], "total_site_moment_bohr_magnetons": 0.0, "start_made_by": "the ideal lattice", "start_angstrom": {"symbols": ["Cu", "Cu", "Cu", "Cu", "Cu", "Cu", "Cu", "Cu", "Cu", "Cu", "Cu", "Cu", "Cu", "Cu", "Cu", "Cu", "Cu", "Cu", "Cu", "Cu", "Cu", "Cu", "Cu", "Cu", "Cu", "Cu", "Cu", "Cu", "Cu", "Cu", "Cu", "Cu", "Cu", "Cu", "Cu", "Cu", "Cu", "Cu", "Cu", "Cu", "Cu", "Cu", "Cu", "Cu", "Cu", "Cu", "Cu", "Cu", "Cu", "Cu", "Cu", "Cu", "Cu", "Cu", "Cu", "Cu", "Cu", "Cu", "Cu", "Cu", "Cu", "Cu", "Cu", "Cu", "Cu", "Cu", "Cu", "Cu", "Cu", "Cu", "Cu", "Cu", "Cu", "Cu", "Cu", "Cu", "Cu", "Cu", "Cu", "Cu", "Cu", "Cu", "Cu", "Cu", "Cu", "Cu", "Cu", "Cu", "Cu", "Cu", "Cu", "Cu", "Cu", "Cu", "Cu", "Cu", "Cu", "Cu", "Cu", "Cu", "Cu", "Cu", "Cu", "Cu", "Cu", "Cu", "Cu", "Cu"], "cell": [[10.7304, 0.0, 0.0], [0.0, 10.7304, 0.0], [0.0, 0.0, 10.7304]], "positions": [[0.0, 0.0, 0.0], [0.0, 1.7884, 1.7884], [1.7884, 0.0, 1.7884], [1.7884, 1.7884, 0.0], [0.0, 0.0, 3.5768], [0.0, 1.7884, 5.3652], [1.7884, 0.0, 5.3652], [1.7884, 1.7884, 3.5768], [0.0, 0.0, 7.1536], [0.0, 1.7884, 8.942], [1.7884, 0.0, 8.942], [1.7884, 1.7884, 7.1536], [0.0, 3.5768, 0.0], [0.0, 5.3652, 1.7884], [1.7884, 3.5768, 1.7884], [1.7884, 5.3652, 0.0], [0.0, 3.5768, 3.5768], [0.0, 5.3652, 5.3652], [1.7884, 3.5768, 5.3652], [1.7884, 5.3652, 3.5768], [0.0, 3.5768, 7.1536], [0.0, 5.3652, 8.942], [1.7884, 3.5768, 8.942], [1.7884, 5.3652, 7.1536], [0.0, 7.1536, 0.0], [0.0, 8.942, 1.7884], [1.7884, 7.1536, 1.7884], [1.7884, 8.942, 0.0], [0.0, 7.1536, 3.5768], [0.0, 8.942, 5.3652], [1.7884, 7.1536, 5.3652], [1.7884, 8.942, 3.5768], [0.0, 7.1536, 7.1536], [0.0, 8.942, 8.942], [1.7884, 7.1536, 8.942], [1.7884, 8.942, 7.1536], [3.5768, 0.0, 0.0], [3.5768, 1.7884, 1.7884], [5.3652, 0.0, 1.7884], [5.3652, 1.7884, 0.0], [3.5768, 0.0, 3.5768], [3.5768, 1.7884, 5.3652], [5.3652, 0.0, 5.3652], [5.3652, 1.7884, 3.5768], [3.5768, 0.0, 7.1536], [3.5768, 1.7884, 8.942], [5.3652, 0.0, 8.942], [5.3652, 1.7884, 7.1536], [3.5768, 3.5768, 0.0], [3.5768, 5.3652, 1.7884], [5.3652, 3.5768, 1.7884], [5.3652, 5.3652, 0.0], [3.5768, 3.5768, 3.5768], [3.5768, 5.3652, 5.3652], [5.3652, 3.5768, 5.3652], [5.3652, 5.3652, 3.5768], [3.5768, 3.5768, 7.1536], [3.5768, 5.3652, 8.942], [5.3652, 3.5768, 8.942], [5.3652, 5.3652, 7.1536], [3.5768, 7.1536, 0.0], [3.5768, 8.942, 1.7884], [5.3652, 7.1536, 1.7884], [5.3652, 8.942, 0.0], [3.5768, 7.1536, 3.5768], [3.5768, 8.942, 5.3652], [5.3652, 7.1536, 5.3652], [5.3652, 8.942, 3.5768], [3.5768, 7.1536, 7.1536], [3.5768, 8.942, 8.942], [5.3652, 7.1536, 8.942], [5.3652, 8.942, 7.1536], [7.1536, 0.0, 0.0], [7.1536, 1.7884, 1.7884], [8.942, 0.0, 1.7884], [8.942, 1.7884, 0.0], [7.1536, 0.0, 3.5768], [7.1536, 1.7884, 5.3652], [8.942, 0.0, 5.3652], [8.942, 1.7884, 3.5768], [7.1536, 0.0, 7.1536], [7.1536, 1.7884, 8.942], [8.942, 0.0, 8.942], [8.942, 1.7884, 7.1536], [7.1536, 3.5768, 0.0], [7.1536, 5.3652, 1.7884], [8.942, 3.5768, 1.7884], [8.942, 5.3652, 0.0], [7.1536, 3.5768, 3.5768], [7.1536, 5.3652, 5.3652], [8.942, 3.5768, 5.3652], [8.942, 5.3652, 3.5768], [7.1536, 3.5768, 7.1536], [7.1536, 5.3652, 8.942], [8.942, 3.5768, 8.942], [8.942, 5.3652, 7.1536], [7.1536, 7.1536, 0.0], [7.1536, 8.942, 1.7884], [8.942, 7.1536, 1.7884], [8.942, 8.942, 0.0], [7.1536, 7.1536, 3.5768], [7.1536, 8.942, 5.3652], [8.942, 7.1536, 5.3652], [8.942, 8.942, 3.5768], [7.1536, 7.1536, 7.1536], [7.1536, 8.942, 8.942], [8.942, 7.1536, 8.942], [8.942, 8.942, 7.1536]]}, "relaxed_by_dft_angstrom": {"symbols": ["Cu", "Cu", "Cu", "Cu", "Cu", "Cu", "Cu", "Cu", "Cu", "Cu", "Cu", "Cu", "Cu", "Cu", "Cu", "Cu", "Cu", "Cu", "Cu", "Cu", "Cu", "Cu", "Cu", "Cu", "Cu", "Cu", "Cu", "Cu", "Cu", "Cu", "Cu", "Cu", "Cu", "Cu", "Cu", "Cu", "Cu", "Cu", "Cu", "Cu", "Cu", "Cu", "Cu", "Cu", "Cu", "Cu", "Cu", "Cu", "Cu", "Cu", "Cu", "Cu", "Cu", "Cu", "Cu", "Cu", "Cu", "Cu", "Cu", "Cu", "Cu", "Cu", "Cu", "Cu", "Cu", "Cu", "Cu", "Cu", "Cu", "Cu", "Cu", "Cu", "Cu", "Cu", "Cu", "Cu", "Cu", "Cu", "Cu", "Cu", "Cu", "Cu", "Cu", "Cu", "Cu", "Cu", "Cu", "Cu", "Cu", "Cu", "Cu", "Cu", "Cu", "Cu", "Cu", "Cu", "Cu", "Cu", "Cu", "Cu", "Cu", "Cu", "Cu", "Cu", "Cu", "Cu", "Cu", "Cu"], "cell": [[10.7304, 0.0, 0.0], [0.0, 10.7304, 0.0], [0.0, 0.0, 10.7304]], "positions": [[-0.0, -0.0, -0.0], [-0.0, 1.7884, 1.7884], [1.7884, -0.0, 1.7884], [1.7884, 1.7884, -0.0], [-0.0, -0.0, 3.5768], [-0.0, 1.7884, 5.3652], [1.7884, -0.0, 5.3652], [1.7884, 1.7884, 3.5768], [-0.0, -0.0, 7.1536], [-0.0, 1.7884, 8.942], [1.7884, -0.0, 8.942], [1.7884, 1.7884, 7.1536], [-0.0, 3.5768, -0.0], [-0.0, 5.3652, 1.7884], [1.7884, 3.5768, 1.7884], [1.7884, 5.3652, -0.0], [-0.0, 3.5768, 3.5768], [-0.0, 5.3652, 5.3652], [1.7884, 3.5768, 5.3652], [1.7884, 5.3652, 3.5768], [-0.0, 3.5768, 7.1536], [-0.0, 5.3652, 8.942], [1.7884, 3.5768, 8.942], [1.7884, 5.3652, 7.1536], [-0.0, 7.1536, -0.0], [-0.0, 8.942, 1.7884], [1.7884, 7.1536, 1.7884], [1.7884, 8.942, -0.0], [-0.0, 7.1536, 3.5768], [-0.0, 8.942, 5.3652], [1.7884, 7.1536, 5.3652], [1.7884, 8.942, 3.5768], [-0.0, 7.1536, 7.1536], [-0.0, 8.942, 8.942], [1.7884, 7.1536, 8.942], [1.7884, 8.942, 7.1536], [3.5768, -0.0, -0.0], [3.5768, 1.7884, 1.7884], [5.3652, -0.0, 1.7884], [5.3652, 1.7884, -0.0], [3.5768, -0.0, 3.5768], [3.5768, 1.7884, 5.3652], [5.3652, -0.0, 5.3652], [5.3652, 1.7884, 3.5768], [3.5768, -0.0, 7.1536], [3.5768, 1.7884, 8.942], [5.3652, -0.0, 8.942], [5.3652, 1.7884, 7.1536], [3.5768, 3.5768, -0.0], [3.5768, 5.3652, 1.7884], [5.3652, 3.5768, 1.7884], [5.3652, 5.3652, -0.0], [3.5768, 3.5768, 3.5768], [3.5768, 5.3652, 5.3652], [5.3652, 3.5768, 5.3652], [5.3652, 5.3652, 3.5768], [3.5768, 3.5768, 7.1536], [3.5768, 5.3652, 8.942], [5.3652, 3.5768, 8.942], [5.3652, 5.3652, 7.1536], [3.5768, 7.1536, -0.0], [3.5768, 8.942, 1.7884], [5.3652, 7.1536, 1.7884], [5.3652, 8.942, -0.0], [3.5768, 7.1536, 3.5768], [3.5768, 8.942, 5.3652], [5.3652, 7.1536, 5.3652], [5.3652, 8.942, 3.5768], [3.5768, 7.1536, 7.1536], [3.5768, 8.942, 8.942], [5.3652, 7.1536, 8.942], [5.3652, 8.942, 7.1536], [7.1536, -0.0, -0.0], [7.1536, 1.7884, 1.7884], [8.942, -0.0, 1.7884], [8.942, 1.7884, -0.0], [7.1536, -0.0, 3.5768], [7.1536, 1.7884, 5.3652], [8.942, -0.0, 5.3652], [8.942, 1.7884, 3.5768], [7.1536, -0.0, 7.1536], [7.1536, 1.7884, 8.942], [8.942, -0.0, 8.942], [8.942, 1.7884, 7.1536], [7.1536, 3.5768, -0.0], [7.1536, 5.3652, 1.7884], [8.942, 3.5768, 1.7884], [8.942, 5.3652, -0.0], [7.1536, 3.5768, 3.5768], [7.1536, 5.3652, 5.3652], [8.942, 3.5768, 5.3652], [8.942, 5.3652, 3.5768], [7.1536, 3.5768, 7.1536], [7.1536, 5.3652, 8.942], [8.942, 3.5768, 8.942], [8.942, 5.3652, 7.1536], [7.1536, 7.1536, -0.0], [7.1536, 8.942, 1.7884], [8.942, 7.1536, 1.7884], [8.942, 8.942, -0.0], [7.1536, 7.1536, 3.5768], [7.1536, 8.942, 5.3652], [8.942, 7.1536, 5.3652], [8.942, 8.942, 3.5768], [7.1536, 7.1536, 7.1536], [7.1536, 8.942, 8.942], [8.942, 7.1536, 8.942], [8.942, 8.942, 7.1536]]}}, {"cell": "grain with one Co", "site": "in place of one Cu, 12 neighbours at 2.53 Å and the next at 3.57, +1.9 µB", "energy_from_the_grain_eV": 0.0, "dft_version": "0.2.0", "k_mesh": [6, 6, 6], "energy_eV": -714673.1488555239, "stress_GPa": [[-0.0793, -0.0, -0.0], [-0.0, -0.0793, -0.0], [-0.0, -0.0, -0.0793]], "total_site_moment_bohr_magnetons": 1.91, "start_made_by": "relaxation in the learned potential PET-OMat", "start_angstrom": {"symbols": ["Co", "Cu", "Cu", "Cu", "Cu", "Cu", "Cu", "Cu", "Cu", "Cu", "Cu", "Cu", "Cu", "Cu", "Cu", "Cu", "Cu", "Cu", "Cu", "Cu", "Cu", "Cu", "Cu", "Cu", "Cu", "Cu", "Cu", "Cu", "Cu", "Cu", "Cu", "Cu", "Cu", "Cu", "Cu", "Cu", "Cu", "Cu", "Cu", "Cu", "Cu", "Cu", "Cu", "Cu", "Cu", "Cu", "Cu", "Cu", "Cu", "Cu", "Cu", "Cu", "Cu", "Cu", "Cu", "Cu", "Cu", "Cu", "Cu", "Cu", "Cu", "Cu", "Cu", "Cu", "Cu", "Cu", "Cu", "Cu", "Cu", "Cu", "Cu", "Cu", "Cu", "Cu", "Cu", "Cu", "Cu", "Cu", "Cu", "Cu", "Cu", "Cu", "Cu", "Cu", "Cu", "Cu", "Cu", "Cu", "Cu", "Cu", "Cu", "Cu", "Cu", "Cu", "Cu", "Cu", "Cu", "Cu", "Cu", "Cu", "Cu", "Cu", "Cu", "Cu", "Cu", "Cu", "Cu", "Cu"], "cell": [[10.7304, 0.0, 0.0], [0.0, 10.7304, 0.0], [0.0, 0.0, 10.7304]], "positions": [[0.001142, 0.002503, 0.005775], [0.001142, 1.78116, 1.784432], [1.779798, 0.002503, 1.784432], [1.779798, 1.78116, 0.005775], [0.001142, 0.002503, 3.583131], [0.001142, 1.790819, 5.370975], [1.789458, 0.002503, 5.370975], [1.788233, 1.789594, 3.581109], [0.001142, 0.002503, 7.158819], [0.001142, 1.78116, 8.957519], [1.779798, 0.002503, 8.957519], [1.788233, 1.789594, 7.160841], [0.001142, 3.579859, 0.005775], [0.001142, 5.367703, 1.794091], [1.788233, 3.577837, 1.792866], [1.789458, 5.367703, 0.005775], [0.001142, 3.576472, 3.579744], [0.001142, 5.367703, 5.370975], [1.788691, 3.578841, 5.370975], [1.788691, 5.367703, 3.582113], [0.001142, 3.576472, 7.162206], [0.001142, 5.367703, 8.947859], [1.788233, 3.577837, 8.949084], [1.788691, 5.367703, 7.159837], [0.001142, 7.155547, 0.005775], [0.001142, 8.954247, 1.784432], [1.788233, 7.157569, 1.792866], [1.779798, 8.954247, 0.005775], [0.001142, 7.158934, 3.579744], [0.001142, 8.944587, 5.370975], [1.788691, 7.156565, 5.370975], [1.788233, 8.945812, 3.581109], [0.001142, 7.158934, 7.162206], [0.001142, 8.954247, 8.957519], [1.788233, 7.157569, 8.949084], [1.788233, 8.945812, 7.160841], [3.578498, 0.002503, 0.005775], [3.576476, 1.789594, 1.792866], [5.366342, 0.002503, 1.794091], [5.366342, 1.790819, 0.005775], [3.575111, 0.002503, 3.579744], [3.577479, 1.790052, 5.370975], [5.366342, 0.002503, 5.370975], [5.366342, 1.790052, 3.582113], [3.575111, 0.002503, 7.162206], [3.576476, 1.789594, 8.949084], [5.366342, 0.002503, 8.947859], [5.366342, 1.790052, 7.159837], [3.575111, 3.576472, 0.005775], [3.577479, 5.367703, 1.793324], [5.366342, 3.578841, 1.793324], [5.366342, 5.367703, 0.005775], [3.577389, 3.578751, 3.582023], [3.577474, 5.367703, 5.370975], [5.366342, 3.578836, 5.370975], [5.366342, 5.367703, 3.582108], [3.577389, 3.578751, 7.159927], [3.577479, 5.367703, 8.948626], [5.366342, 3.578841, 8.948626], [5.366342, 5.367703, 7.159842], [3.575111, 7.158934, 0.005775], [3.576476, 8.945812, 1.792866], [5.366342, 7.156565, 1.793324], [5.366342, 8.944587, 0.005775], [3.577389, 7.156655, 3.582023], [3.577479, 8.945354, 5.370975], [5.366342, 7.15657, 5.370975], [5.366342, 8.945354, 3.582113], [3.577389, 7.156655, 7.159927], [3.576476, 8.945812, 8.949084], [5.366342, 7.156565, 8.948626], [5.366342, 8.945354, 7.159837], [7.154185, 0.002503, 0.005775], [7.156208, 1.789594, 1.792866], [8.952885, 0.002503, 1.784432], [8.952885, 1.78116, 0.005775], [7.157573, 0.002503, 3.579744], [7.155204, 1.790052, 5.370975], [8.943226, 0.002503, 5.370975], [8.94445, 1.789594, 3.581109], [7.157573, 0.002503, 7.162206], [7.156208, 1.789594, 8.949084], [8.952885, 0.002503, 8.957519], [8.94445, 1.789594, 7.160841], [7.157573, 3.576472, 0.005775], [7.155204, 5.367703, 1.793324], [8.94445, 3.577837, 1.792866], [8.943226, 5.367703, 0.005775], [7.155294, 3.578751, 3.582023], [7.155209, 5.367703, 5.370975], [8.943993, 3.578841, 5.370975], [8.943993, 5.367703, 3.582113], [7.155294, 3.578751, 7.159927], [7.155204, 5.367703, 8.948626], [8.94445, 3.577837, 8.949084], [8.943993, 5.367703, 7.159837], [7.157573, 7.158934, 0.005775], [7.156208, 8.945812, 1.792866], [8.94445, 7.157569, 1.792866], [8.952885, 8.954247, 0.005775], [7.155294, 7.156655, 3.582023], [7.155204, 8.945354, 5.370975], [8.943993, 7.156565, 5.370975], [8.94445, 8.945812, 3.581109], [7.155294, 7.156655, 7.159927], [7.156208, 8.945812, 8.949084], [8.94445, 7.157569, 8.949084], [8.94445, 8.945812, 7.160841]]}, "relaxed_by_dft_angstrom": {"symbols": ["Co", "Cu", "Cu", "Cu", "Cu", "Cu", "Cu", "Cu", "Cu", "Cu", "Cu", "Cu", "Cu", "Cu", "Cu", "Cu", "Cu", "Cu", "Cu", "Cu", "Cu", "Cu", "Cu", "Cu", "Cu", "Cu", "Cu", "Cu", "Cu", "Cu", "Cu", "Cu", "Cu", "Cu", "Cu", "Cu", "Cu", "Cu", "Cu", "Cu", "Cu", "Cu", "Cu", "Cu", "Cu", "Cu", "Cu", "Cu", "Cu", "Cu", "Cu", "Cu", "Cu", "Cu", "Cu", "Cu", "Cu", "Cu", "Cu", "Cu", "Cu", "Cu", "Cu", "Cu", "Cu", "Cu", "Cu", "Cu", "Cu", "Cu", "Cu", "Cu", "Cu", "Cu", "Cu", "Cu", "Cu", "Cu", "Cu", "Cu", "Cu", "Cu", "Cu", "Cu", "Cu", "Cu", "Cu", "Cu", "Cu", "Cu", "Cu", "Cu", "Cu", "Cu", "Cu", "Cu", "Cu", "Cu", "Cu", "Cu", "Cu", "Cu", "Cu", "Cu", "Cu", "Cu", "Cu", "Cu"], "cell": [[10.7304, 0.0, 0.0], [0.0, 10.7304, 0.0], [0.0, 0.0, 10.7304]], "positions": [[0.001142, 0.002503, 0.005775], [0.001142, 1.792691, 1.795963], [1.79133, 0.002503, 1.795963], [1.79133, 1.792691, 0.005775], [0.001142, 0.002503, 3.580609], [0.001142, 1.790298, 5.370975], [1.788937, 0.002503, 5.370975], [1.79033, 1.791691, 3.584005], [0.001142, 0.002503, 7.161341], [0.001142, 1.792691, 8.945987], [1.79133, 0.002503, 8.945987], [1.79033, 1.791691, 7.157945], [0.001142, 3.577337, 0.005775], [0.001142, 5.367703, 1.79357], [1.79033, 3.580733, 1.794963], [1.788937, 5.367703, 0.005775], [0.001142, 3.580183, 3.583455], [0.001142, 5.367703, 5.370975], [1.789573, 3.57953, 5.370975], [1.789573, 5.367703, 3.582802], [0.001142, 3.580183, 7.158496], [0.001142, 5.367703, 8.94838], [1.79033, 3.580733, 8.946987], [1.789573, 5.367703, 7.159148], [0.001142, 7.158069, 0.005775], [0.001142, 8.942715, 1.795963], [1.79033, 7.154673, 1.794963], [1.79133, 8.942715, 0.005775], [0.001142, 7.155224, 3.583455], [0.001142, 8.945108, 5.370975], [1.789573, 7.155876, 5.370975], [1.79033, 8.943715, 3.584005], [0.001142, 7.155224, 7.158496], [0.001142, 8.942715, 8.945987], [1.79033, 7.154673, 8.946987], [1.79033, 8.943715, 7.157945], [3.575976, 0.002503, 0.005775], [3.579372, 1.791691, 1.794963], [5.366342, 0.002503, 1.79357], [5.366342, 1.790298, 0.005775], [3.578821, 0.002503, 3.583455], [3.578169, 1.790934, 5.370975], [5.366342, 0.002503, 5.370975], [5.366342, 1.790934, 3.582802], [3.578821, 0.002503, 7.158496], [3.579372, 1.791691, 8.946987], [5.366342, 0.002503, 8.94838], [5.366342, 1.790934, 7.159148], [3.578821, 3.580183, 0.005775], [3.578169, 5.367703, 1.794206], [5.366342, 3.57953, 1.794206], [5.366342, 5.367703, 0.005775], [3.578077, 3.579438, 3.58271], [3.578074, 5.367703, 5.370975], [5.366342, 3.579435, 5.370975], [5.366342, 5.367703, 3.582707], [3.578077, 3.579438, 7.15924], [3.578169, 5.367703, 8.947744], [5.366342, 3.57953, 8.947744], [5.366342, 5.367703, 7.159243], [3.578821, 7.155224, 0.005775], [3.579372, 8.943715, 1.794963], [5.366342, 7.155876, 1.794206], [5.366342, 8.945108, 0.005775], [3.578077, 7.155968, 3.58271], [3.578169, 8.944472, 5.370975], [5.366342, 7.155971, 5.370975], [5.366342, 8.944472, 3.582802], [3.578077, 7.155968, 7.15924], [3.579372, 8.943715, 8.946987], [5.366342, 7.155876, 8.947744], [5.366342, 8.944472, 7.159148], [7.156708, 0.002503, 0.005775], [7.153312, 1.791691, 1.794963], [8.941354, 0.002503, 1.795963], [8.941354, 1.792691, 0.005775], [7.153862, 0.002503, 3.583455], [7.154515, 1.790934, 5.370975], [8.943747, 0.002503, 5.370975], [8.942354, 1.791691, 3.584005], [7.153862, 0.002503, 7.158496], [7.153312, 1.791691, 8.946987], [8.941354, 0.002503, 8.945987], [8.942354, 1.791691, 7.157945], [7.153862, 3.580183, 0.005775], [7.154515, 5.367703, 1.794206], [8.942354, 3.580733, 1.794963], [8.943747, 5.367703, 0.005775], [7.154607, 3.579438, 3.58271], [7.15461, 5.367703, 5.370975], [8.943111, 3.57953, 5.370975], [8.943111, 5.367703, 3.582802], [7.154607, 3.579438, 7.15924], [7.154515, 5.367703, 8.947744], [8.942354, 3.580733, 8.946987], [8.943111, 5.367703, 7.159148], [7.153862, 7.155224, 0.005775], [7.153312, 8.943715, 1.794963], [8.942354, 7.154673, 1.794963], [8.941354, 8.942715, 0.005775], [7.154607, 7.155968, 3.58271], [7.154515, 8.944472, 5.370975], [8.943111, 7.155876, 5.370975], [8.942354, 8.943715, 3.584005], [7.154607, 7.155968, 7.15924], [7.153312, 8.943715, 8.946987], [8.942354, 7.154673, 8.946987], [8.942354, 8.943715, 7.157945]]}}, {"cell": "close-packed stack, pure, with no fault", "dft_version": "0.2.0", "k_mesh": [17, 17, 6], "energy_eV": -159149.63501118048, "stress_GPa": [[0.0188, -0.0, 0.0], [-0.0, 0.0188, -0.0], [0.0, -0.0, -0.026]], "total_site_moment_bohr_magnetons": 0.0, "start_made_by": "the ideal lattice", "start_angstrom": {"symbols": ["Cu", "Cu", "Cu", "Cu", "Cu", "Cu", "Cu", "Cu", "Cu", "Cu", "Cu", "Cu", "Cu", "Cu", "Cu", "Cu", "Cu", "Cu", "Cu", "Cu", "Cu", "Cu", "Cu", "Cu"], "cell": [[5.058642, -0.0, 0.0], [2.529321, 4.380912, 0.0], [0.0, -0.0, 12.391091]], "positions": [[0.0, 0.0, 0.0], [1.26466, 2.190456, 0.0], [2.529321, -0.0, 0.0], [3.793981, 2.190456, 0.0], [1.26466, 0.730152, 2.065182], [2.529321, 2.920608, 2.065182], [3.793981, 0.730152, 2.065182], [5.058642, 2.920608, 2.065182], [2.529321, 1.460304, 4.130364], [3.793981, 3.65076, 4.130364], [5.058642, 1.460304, 4.130364], [6.323302, 3.65076, 4.130364], [3.793981, 2.190456, 6.195546], [2.529321, -0.0, 6.195546], [1.26466, 2.190456, 6.195546], [0.0, -0.0, 6.195546], [5.058642, 2.920608, 8.260728], [3.793981, 0.730152, 8.260728], [2.529321, 2.920608, 8.260728], [1.26466, 0.730152, 8.260728], [6.323302, 3.65076, 10.32591], [5.058642, 1.460304, 10.32591], [3.793981, 3.65076, 10.32591], [2.529321, 1.460304, 10.32591]]}, "relaxed_by_dft_angstrom": {"symbols": ["Cu", "Cu", "Cu", "Cu", "Cu", "Cu", "Cu", "Cu", "Cu", "Cu", "Cu", "Cu", "Cu", "Cu", "Cu", "Cu", "Cu", "Cu", "Cu", "Cu", "Cu", "Cu", "Cu", "Cu"], "cell": [[5.058642, 0.0, 0.0], [2.529321, 4.380912, 0.0], [0.0, 0.0, 12.391091]], "positions": [[-0.0, -0.0, 0.0], [1.26466, 2.190456, 0.0], [2.529321, -0.0, 0.0], [3.793981, 2.190456, 0.0], [1.26466, 0.730152, 2.065182], [2.529321, 2.920608, 2.065182], [3.793981, 0.730152, 2.065182], [5.058642, 2.920608, 2.065182], [2.529321, 1.460304, 4.130364], [3.793981, 3.65076, 4.130364], [5.058642, 1.460304, 4.130364], [6.323302, 3.65076, 4.130364], [3.793981, 2.190456, 6.195546], [2.529321, -0.0, 6.195546], [1.26466, 2.190456, 6.195546], [-0.0, -0.0, 6.195546], [5.058642, 2.920608, 8.260728], [3.793981, 0.730152, 8.260728], [2.529321, 2.920608, 8.260728], [1.26466, 0.730152, 8.260728], [6.323302, 3.65076, 10.32591], [5.058642, 1.460304, 10.32591], [3.793981, 3.65076, 10.32591], [2.529321, 1.460304, 10.32591]]}}, {"cell": "close-packed stack, pure, with a fault", "dft_version": "0.2.0", "k_mesh": [17, 17, 6], "energy_eV": -159149.56436518327, "stress_GPa": [[0.0863, -0.001, 0.0045], [-0.001, 0.0851, -0.0026], [0.0045, -0.0026, -0.3107]], "total_site_moment_bohr_magnetons": 0.0, "start_made_by": "the ideal lattice", "start_angstrom": {"symbols": ["Cu", "Cu", "Cu", "Cu", "Cu", "Cu", "Cu", "Cu", "Cu", "Cu", "Cu", "Cu", "Cu", "Cu", "Cu", "Cu", "Cu", "Cu", "Cu", "Cu", "Cu", "Cu", "Cu", "Cu"], "cell": [[5.058642, -0.0, 0.0], [2.529321, 4.380912, 0.0], [-1.26466, 0.730152, 12.391091]], "positions": [[0.0, 0.0, 0.0], [1.26466, 2.190456, 0.0], [2.529321, -0.0, 0.0], [3.793981, 2.190456, 0.0], [1.26466, 0.730152, 2.065182], [2.529321, 2.920608, 2.065182], [3.793981, 0.730152, 2.065182], [5.058642, 2.920608, 2.065182], [2.529321, 1.460304, 4.130364], [3.793981, 3.65076, 4.130364], [5.058642, 1.460304, 4.130364], [6.323302, 3.65076, 4.130364], [3.793981, 2.190456, 6.195546], [5.058642, 4.380912, 6.195546], [1.26466, 2.190456, 6.195546], [2.529321, 4.380912, 6.195546], [5.058642, 2.920608, 8.260728], [3.793981, 0.730152, 8.260728], [2.529321, 2.920608, 8.260728], [1.26466, 0.730152, 8.260728], [1.26466, 3.65076, 10.32591], [0.0, 1.460304, 10.32591], [3.793981, 3.65076, 10.32591], [2.529321, 1.460304, 10.32591]]}, "relaxed_by_dft_angstrom": {"symbols": ["Cu", "Cu", "Cu", "Cu", "Cu", "Cu", "Cu", "Cu", "Cu", "Cu", "Cu", "Cu", "Cu", "Cu", "Cu", "Cu", "Cu", "Cu", "Cu", "Cu", "Cu", "Cu", "Cu", "Cu"], "cell": [[5.058642, 0.0, 0.0], [2.529321, 4.380912, 0.0], [-1.26466, 0.730152, 12.391091]], "positions": [[2.9e-05, -1.7e-05, 0.003569], [1.264689, 2.190439, 0.003569], [2.52935, -1.7e-05, 0.003569], [3.79401, 2.190439, 0.003569], [1.264682, 0.730139, 2.069665], [2.529342, 2.920595, 2.069665], [3.794003, 0.730139, 2.069665], [5.058663, 2.920595, 2.069665], [2.52933, 1.460299, 4.131481], [3.793991, 3.650755, 4.131481], [5.058651, 1.460299, 4.131481], [6.323312, 3.650755, 4.131481], [3.793972, 2.190461, 6.194429], [5.058632, 4.380917, 6.194429], [1.264651, 2.190461, 6.194429], [2.529311, 4.380917, 6.194429], [5.05862, 2.920621, 8.256245], [3.79396, 0.730165, 8.256245], [2.529299, 2.920621, 8.256245], [1.264639, 0.730165, 8.256245], [1.264631, 3.650777, 10.322341], [-2.9e-05, 1.460321, 10.322341], [3.793952, 3.650777, 10.322341], [2.529292, 1.460321, 10.322341]]}}, {"cell": "close-packed stack, one Co, with no fault", "dft_version": "0.2.0", "k_mesh": [9, 9, 3], "energy_eV": -157649.42591663438, "stress_GPa": [[-0.2058, -0.0, 0.0], [-0.0, -0.2058, -0.0], [0.0, -0.0, 0.2255]], "total_site_moment_bohr_magnetons": 1.94, "start_made_by": "the ideal lattice", "start_angstrom": {"symbols": ["Co", "Cu", "Cu", "Cu", "Cu", "Cu", "Cu", "Cu", "Cu", "Cu", "Cu", "Cu", "Cu", "Cu", "Cu", "Cu", "Cu", "Cu", "Cu", "Cu", "Cu", "Cu", "Cu", "Cu"], "cell": [[5.06147, -0.0, -0.0], [2.530735, 4.383362, -0.0], [0.0, -0.0, 12.39802]], "positions": [[0.0, 0.0, 0.0], [1.265368, 2.191681, -0.0], [2.530735, -0.0, -0.0], [3.796103, 2.191681, -0.0], [1.265368, 0.73056, 2.066337], [2.530735, 2.922241, 2.066337], [3.796103, 0.73056, 2.066337], [5.06147, 2.922241, 2.066337], [2.530735, 1.461121, 4.132673], [3.796103, 3.652802, 4.132673], [5.06147, 1.461121, 4.132673], [6.326838, 3.652802, 4.132673], [3.796103, 2.191681, 6.19901], [2.530735, -0.0, 6.19901], [1.265368, 2.191681, 6.19901], [-0.0, -0.0, 6.19901], [5.06147, 2.922241, 8.265346], [3.796103, 0.73056, 8.265346], [2.530735, 2.922241, 8.265346], [1.265368, 0.73056, 8.265346], [6.326838, 3.652802, 10.331683], [5.06147, 1.461121, 10.331683], [3.796103, 3.652802, 10.331683], [2.530735, 1.461121, 10.331683]]}, "relaxed_by_dft_angstrom": {"symbols": ["Co", "Cu", "Cu", "Cu", "Cu", "Cu", "Cu", "Cu", "Cu", "Cu", "Cu", "Cu", "Cu", "Cu", "Cu", "Cu", "Cu", "Cu", "Cu", "Cu", "Cu", "Cu", "Cu", "Cu"], "cell": [[5.06147, 0.0, 0.0], [2.530735, 4.383362, 0.0], [0.0, 0.0, 12.39802]], "positions": [[0.0, -0.0, -0.0], [1.265368, 2.191681, -0.0], [2.530735, -0.0, -0.0], [3.796103, 2.191681, -0.0], [1.265027, 0.730364, 2.070497], [2.530735, 2.922634, 2.070497], [3.796443, 0.730364, 2.070497], [5.06147, 2.922241, 2.064223], [2.530735, 1.461121, 4.135138], [3.796916, 3.652332, 4.134897], [5.06147, 1.46206, 4.134897], [6.326024, 3.652332, 4.134897], [3.796103, 2.191681, 6.19901], [2.530735, -0.0, 6.19901], [1.265368, 2.191681, 6.19901], [0.0, -0.0, 6.19901], [5.06147, 2.922241, 8.262882], [3.795289, 0.73103, 8.263123], [2.530735, 2.921302, 8.263123], [1.266181, 0.73103, 8.263123], [6.327178, 3.652998, 10.327523], [5.06147, 1.460728, 10.327523], [3.795762, 3.652998, 10.327523], [2.530735, 1.461121, 10.333797]]}}, {"cell": "close-packed stack, one Co in layer 1 from a fault", "dft_version": "0.2.0", "k_mesh": [9, 9, 3], "energy_eV": -157649.23157660462, "stress_GPa": [[0.0031, 0.0045, 0.0834], [0.0045, 0.0066, -0.0491], [0.0834, -0.0491, -0.2899]], "total_site_moment_bohr_magnetons": 1.92, "start_made_by": "the ideal lattice", "start_angstrom": {"symbols": ["Co", "Cu", "Cu", "Cu", "Cu", "Cu", "Cu", "Cu", "Cu", "Cu", "Cu", "Cu", "Cu", "Cu", "Cu", "Cu", "Cu", "Cu", "Cu", "Cu", "Cu", "Cu", "Cu", "Cu"], "cell": [[5.06147, -0.0, -0.0], [2.530735, 4.383362, -0.0], [-1.265368, 0.73056, 12.39802]], "positions": [[0.0, 0.0, 0.0], [1.265368, 2.191681, -0.0], [2.530735, -0.0, -0.0], [3.796103, 2.191681, -0.0], [1.265368, 0.73056, 2.066337], [2.530735, 2.922241, 2.066337], [3.796103, 0.73056, 2.066337], [5.06147, 2.922241, 2.066337], [2.530735, 1.461121, 4.132673], [3.796103, 3.652802, 4.132673], [5.06147, 1.461121, 4.132673], [6.326838, 3.652802, 4.132673], [3.796103, 2.191681, 6.19901], [5.06147, 4.383362, 6.19901], [1.265368, 2.191681, 6.19901], [2.530735, 4.383362, 6.19901], [5.06147, 2.922241, 8.265346], [3.796103, 0.73056, 8.265346], [2.530735, 2.922241, 8.265346], [1.265368, 0.73056, 8.265346], [1.265368, 3.652802, 10.331683], [0.0, 1.461121, 10.331683], [3.796103, 3.652802, 10.331683], [2.530735, 1.461121, 10.331683]]}, "relaxed_by_dft_angstrom": {"symbols": ["Co", "Cu", "Cu", "Cu", "Cu", "Cu", "Cu", "Cu", "Cu", "Cu", "Cu", "Cu", "Cu", "Cu", "Cu", "Cu", "Cu", "Cu", "Cu", "Cu", "Cu", "Cu", "Cu", "Cu"], "cell": [[5.06147, 0.0, 0.0], [2.530735, 4.383362, 0.0], [-1.265368, 0.73056, 12.39802]], "positions": [[-0.001543, 0.000891, 0.023816], [1.26796, 2.190184, 0.001896], [2.529868, 0.00426, 0.001865], [3.79198, 2.190303, 0.001865], [1.265543, 0.730687, 2.078846], [2.530713, 2.922026, 2.078846], [3.79485, 0.731284, 2.079488], [5.061112, 2.922448, 2.063691], [2.530259, 1.461396, 4.138428], [3.797816, 3.651813, 4.137363], [5.061555, 1.463232, 4.135388], [6.325052, 3.651673, 4.135388], [3.796621, 2.190773, 6.19712], [5.062516, 4.383367, 6.19712], [1.265191, 2.191783, 6.197641], [2.530045, 4.38376, 6.194837], [5.061176, 2.922411, 8.255536], [3.796905, 0.730097, 8.258755], [2.531801, 2.922502, 8.254823], [1.265675, 0.729507, 8.254823], [1.265974, 3.651659, 10.322006], [0.001293, 1.461166, 10.322006], [3.796814, 3.652391, 10.326993], [2.531411, 1.46073, 10.321653]]}}, {"cell": "close-packed stack, one Co in layer 2 from a fault", "dft_version": "0.2.0", "k_mesh": [9, 9, 3], "energy_eV": -157649.32266281926, "stress_GPa": [[-0.1657, -0.0068, 0.0865], [-0.0068, -0.173, -0.0504], [0.0865, -0.0504, -0.0094]], "total_site_moment_bohr_magnetons": 1.92, "start_made_by": "the ideal lattice", "start_angstrom": {"symbols": ["Cu", "Cu", "Cu", "Cu", "Co", "Cu", "Cu", "Cu", "Cu", "Cu", "Cu", "Cu", "Cu", "Cu", "Cu", "Cu", "Cu", "Cu", "Cu", "Cu", "Cu", "Cu", "Cu", "Cu"], "cell": [[5.06147, -0.0, -0.0], [2.530735, 4.383362, -0.0], [-1.265368, 0.73056, 12.39802]], "positions": [[0.0, 0.0, 0.0], [1.265368, 2.191681, -0.0], [2.530735, -0.0, -0.0], [3.796103, 2.191681, -0.0], [1.265368, 0.73056, 2.066337], [2.530735, 2.922241, 2.066337], [3.796103, 0.73056, 2.066337], [5.06147, 2.922241, 2.066337], [2.530735, 1.461121, 4.132673], [3.796103, 3.652802, 4.132673], [5.06147, 1.461121, 4.132673], [6.326838, 3.652802, 4.132673], [3.796103, 2.191681, 6.19901], [5.06147, 4.383362, 6.19901], [1.265368, 2.191681, 6.19901], [2.530735, 4.383362, 6.19901], [5.06147, 2.922241, 8.265346], [3.796103, 0.73056, 8.265346], [2.530735, 2.922241, 8.265346], [1.265368, 0.73056, 8.265346], [1.265368, 3.652802, 10.331683], [0.0, 1.461121, 10.331683], [3.796103, 3.652802, 10.331683], [2.530735, 1.461121, 10.331683]]}, "relaxed_by_dft_angstrom": {"symbols": ["Cu", "Cu", "Cu", "Cu", "Co", "Cu", "Cu", "Cu", "Cu", "Cu", "Cu", "Cu", "Cu", "Cu", "Cu", "Cu", "Cu", "Cu", "Cu", "Cu", "Cu", "Cu", "Cu", "Cu"], "cell": [[5.06147, 0.0, 0.0], [2.530735, 4.383362, 0.0], [-1.265368, 0.73056, 12.39802]], "positions": [[-7.4e-05, 0.000352, -0.000717], [1.265026, 2.19157, -0.000717], [2.530904, -9.7e-05, -0.001021], [3.796121, 2.191671, 0.005492], [1.265359, 0.730565, 2.069444], [2.530772, 2.92222, 2.070353], [3.79606, 0.730671, 2.070397], [5.061354, 2.922223, 2.070397], [2.530381, 1.460531, 4.138072], [3.796437, 3.653404, 4.138072], [5.061714, 1.46098, 4.13822], [6.326766, 3.652843, 4.131146], [3.795829, 2.191839, 6.200902], [5.062495, 4.38277, 6.201418], [1.265554, 2.192829, 6.199542], [2.529834, 4.382627, 6.199542], [5.061694, 2.921704, 8.260778], [3.79668, 0.730635, 8.260778], [2.530403, 2.922433, 8.262683], [1.264864, 0.730851, 8.259594], [1.26531, 3.652835, 10.32688], [0.000318, 1.460937, 10.32622], [3.796158, 3.652957, 10.326361], [2.530628, 1.460995, 10.326361]]}}, {"cell": "close-packed stack, one Co in layer 3 from a fault", "dft_version": "0.2.0", "k_mesh": [9, 9, 3], "energy_eV": -157649.32593014606, "stress_GPa": [[-0.1551, -0.006, 0.0872], [-0.006, -0.1626, -0.0501], [0.0872, -0.0501, 0.0142]], "total_site_moment_bohr_magnetons": 1.91, "start_made_by": "the ideal lattice", "start_angstrom": {"symbols": ["Cu", "Cu", "Cu", "Cu", "Cu", "Cu", "Cu", "Cu", "Co", "Cu", "Cu", "Cu", "Cu", "Cu", "Cu", "Cu", "Cu", "Cu", "Cu", "Cu", "Cu", "Cu", "Cu", "Cu"], "cell": [[5.06147, -0.0, -0.0], [2.530735, 4.383362, -0.0], [-1.265368, 0.73056, 12.39802]], "positions": [[0.0, 0.0, 0.0], [1.265368, 2.191681, -0.0], [2.530735, -0.0, -0.0], [3.796103, 2.191681, -0.0], [1.265368, 0.73056, 2.066337], [2.530735, 2.922241, 2.066337], [3.796103, 0.73056, 2.066337], [5.06147, 2.922241, 2.066337], [2.530735, 1.461121, 4.132673], [3.796103, 3.652802, 4.132673], [5.06147, 1.461121, 4.132673], [6.326838, 3.652802, 4.132673], [3.796103, 2.191681, 6.19901], [5.06147, 4.383362, 6.19901], [1.265368, 2.191681, 6.19901], [2.530735, 4.383362, 6.19901], [5.06147, 2.922241, 8.265346], [3.796103, 0.73056, 8.265346], [2.530735, 2.922241, 8.265346], [1.265368, 0.73056, 8.265346], [1.265368, 3.652802, 10.331683], [0.0, 1.461121, 10.331683], [3.796103, 3.652802, 10.331683], [2.530735, 1.461121, 10.331683]]}, "relaxed_by_dft_angstrom": {"symbols": ["Cu", "Cu", "Cu", "Cu", "Cu", "Cu", "Cu", "Cu", "Co", "Cu", "Cu", "Cu", "Cu", "Cu", "Cu", "Cu", "Cu", "Cu", "Cu", "Cu", "Cu", "Cu", "Cu", "Cu"], "cell": [[5.06147, 0.0, 0.0], [2.530735, 4.383362, 0.0], [-1.265368, 0.73056, 12.39802]], "positions": [[-3.4e-05, 2e-05, 0.001317], [1.264207, 2.192352, 0.000481], [2.530588, -0.000967, 0.001852], [3.796867, 2.192293, 0.001852], [1.265808, 0.731289, 2.066794], [2.530325, 2.921496, 2.066794], [3.7956, 0.730851, 2.066461], [5.061423, 2.922269, 2.072985], [2.530754, 1.46111, 4.133746], [3.796118, 3.652793, 4.133633], [5.061425, 1.461187, 4.133443], [6.326758, 3.652808, 4.133443], [3.795752, 2.190916, 6.20212], [5.061957, 4.384048, 6.20212], [1.265702, 2.191488, 6.201937], [2.530629, 4.383423, 6.195583], [5.061428, 2.922266, 8.263428], [3.797206, 0.729923, 8.264952], [2.53084, 2.923219, 8.262211], [1.264574, 0.729981, 8.262211], [1.265689, 3.651845, 10.328643], [0.000989, 1.46132, 10.328643], [3.795931, 3.6529, 10.327834], [2.53005, 1.461516, 10.327715]]}}], "run_times": ["r²SCAN equation of state in the DFT code (1 atoms): 16 s on 16 vCPUs (Intel Xeon).", "vibrations with the learned potential PET-OMat (108 atoms): 66 s on 16 vCPUs (Intel Xeon).", "search for sites, and vibrations, with the learned potential PET-OMat (108 atoms): 74 s on 16 vCPUs (Intel Xeon).", "r²SCAN relaxation, 7 runs (24 to 108 atoms): 39 to 1,468 s each on 16 vCPUs (AMD EPYC, Intel Xeon).", "r²SCAN relaxation, 17 runs (24 atoms): 69 to 536 s each on 60 vCPUs (AMD EPYC).", "search for states of lower symmetry with the learned potential PET-OMat (24 atoms): 10 s on 16 vCPUs (AMD EPYC)."]}